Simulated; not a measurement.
{"formula": "K2Cr2VS6", "space_group": "C2/m", "property": "relaxed structure and formation energy", "method": {"name": "r²SCAN", "program": "dft", "known_error": "On compounds other than oxides and halides in our tests, it missed measured formation enthalpies by 0.06 eV per atom and volumes by 1.6% on average. Its competing phases and elements may have used any of our builds. Put on one zero, their energies agreed within 0.13 meV per atom in nine of ten, but about one magnetic run in fifty ended in another state."}, "notes": ["A learned potential took the relaxation's first steps, and DFT finished it. No distortion of lower symmetry was looked for, except any that an order of spins or orbitals brings, so the crystal may be unstable against one.", "The hull is built from a list of measured and predicted phases of these elements, in the same method. Most of those were relaxed by a learned potential and then loosely by DFT, which in a few left the potential's cell as it was.", "In our tests the cohesive energies of 22 transition metals missed by 0.4 eV per atom on average, and a compound carries its elements' errors in proportion.", "A label such as S1 counts that element's sites, in the structure's order.", "Our list of phases has no other structure of this formula, so none was compared.", "r²SCAN can choose the wrong magnetic order, or give one to a crystal that really has none."], "caution": "Some of these results are doubtful; see the notes after them.", "structure": {"cell": {"a": 6.132, "b": 10.495, "c": 7.651, "beta": 105.45}, "sites": [["K", "4g", 0, 0.1671, 0], ["Cr", "4h", 0, 0.3314, 0.5], ["V", "2c", 0, 0, 0.5], ["S", "4i", 0.2759, 0, 0.3236], ["S", "8j", 0.2278, 0.164, 0.6784]], "relaxed_in": "r²SCAN", "before_relaxation": {"source": "a calculated one from the Alexandria database", "space_group": "C2/m", "cell": {"a": 6.124, "b": 10.564, "c": 7.667, "beta": 105.4}, "sites": [["K", "4g", 0, 0.1666, 0], ["Cr", "4h", 0, 0.332, 0.5], ["V", "2c", 0, 0, 0.5], ["S", "4i", 0.2763, 0, 0.3246], ["S", "8j", 0.2267, 0.1652, 0.6765]]}}, "values": {"formation_energy_eV_per_atom": -1.212, "energy_above_hull_meV_per_atom": 43, "cohesive_energy_eV_per_atom": 4.04, "band_gap_eV": 0.09, "gap_is_direct": false, "least_direct_gap_eV": 0.15, "density_g_per_cm3": 2.98, "volume_Å3_per_atom": 21.57, "magnetic_order": "ferromagnetic", "kind_of_order_is_decided_in_this_method": false, "net_moment_μB_per_formula_unit": 7.0, "dimensions_of_bonding": 3, "is_polar": false, "nearest_neighbours_Å": {"V–S": 2.4, "Cr–S": 2.42, "K–S": 3.13}, "neighbours": {"K": "6 S (2 at 3.13 and 4 at 3.14 Å)", "Cr": "6 S (4 at 2.42 and 2 at 2.43 Å) [CrS₆ octahedron, angles 86 to 94°]", "V": "6 S (4 at 2.40 and 2 at 2.43 Å) [VS₆ octahedron, angles 86 to 94°]", "S1": "2 Cr at 2.42 Å, 1 V at 2.43 Å and 2 K at 3.14 Å", "S2": "1 V at 2.40 Å, 2 Cr at 2.42 and 2.43 Å and 2 K at 3.13 and 3.14 Å"}, "shortest_distances_of_other_pairs_Å": {"Cr–V": 3.48, "K–K": 3.51, "Cr–Cr": 3.51}, "lowest_mixture_of_other_formulas": [{"formula": "K3Cr11S18", "space_group": "C2/m", "share_of_atoms": 0.529, "formation_energy_eV_per_atom": -1.169, "structure_is_from": "the Materials Project"}, {"formula": "K3VS4", "space_group": "Pnma", "share_of_atoms": 0.32, "formation_energy_eV_per_atom": -1.391, "structure_is_from": "the Materials Project"}, {"formula": "KV5S8", "space_group": "Cm", "share_of_atoms": 0.096, "formation_energy_eV_per_atom": -1.296, "structure_is_from": "our own calculations"}, {"formula": "KV3S6", "space_group": "P-62m", "share_of_atoms": 0.055, "formation_energy_eV_per_atom": -1.219, "structure_is_from": "our own calculations"}], "energy_above_that_mixture_meV_per_atom": 43}, "notes_on_the_results": {"notes": ["Through its 6 S, Cr shares edges with 3 Cr and 3 V. Through its 6 S, V shares edges with 6 Cr. That count leaves out K.", "The formation energy is relative to bcc K, antiferromagnetic bcc Cr, bcc V and orthorhombic S₈.", "The magnetic order is undecided, since the lowest states are too close to rank with confidence.", "The band gap is indirect, from the zone-boundary point k = (0, 1, 0) to Γ. Both edges of the gap belong to the majority spin. The least direct gap within one spin lies at the zone-boundary point k = (0, 1, 0). Here k is in the reciprocal axes of the conventional cell.", "Calculated moments can open a gap as narrow as this crystal's in one that is really a metal, as r²SCAN's do in TaSe₂, though a real gap may also be wider."]}, "run_times": {"relaxation_and_ground_state": ["The learned potential PET-OMat, first guess at the structure, which DFT may not use (11 atoms): 10 s on 4 vCPUs (Intel Xeon).", "r²SCAN single point, 2 runs (11 atoms): 19 s (45 k-points, spin-polarised) and 20 s (192 k-points, light settings) on 4 vCPUs (Intel Xeon).", "r²SCAN single point, 22 runs (spin-polarised): from 15 s (11 atoms, 192 k-points, light settings) to 3.3 min (44 atoms, 128 k-points) on 16 vCPUs, summing to 15 min.", "r²SCAN relaxation, 4 runs (spin-polarised): from 28 s (11 atoms, 180 k-points, 5 steps) to 3.6 min (44 atoms, 24 k-points, 12 steps) on 16 vCPUs (Intel Xeon), summing to 5.3 min.", "r²SCAN single point with band energies, 2 runs (11 atoms, 8×8×8 k-mesh, spin-polarised): 48 s (bands at 10 k-points) and 58 s (bands at 275 k-points) on 16 vCPUs (Intel Xeon).", "Together these used 6.0 vCPU-hours."]}}